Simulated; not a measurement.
{"formula": "Cd2SiF8", "space_group": "C2/m", "property": "relaxed structure and formation energy", "method": {"name": "r²SCAN", "program": "dft", "known_error": "On oxides and halides in our tests, it missed measured formation enthalpies by 0.07 eV per atom and volumes by 1% on average. Its competing phases and elements may have used any of our builds. Put on one zero, their energies agreed within 0.13 meV per atom in nine of ten, but about one magnetic run in fifty ended in another state."}, "notes": ["The hull is built from a list of measured and predicted phases of these elements, in the same method. Most of those were relaxed by a learned potential and then loosely by DFT, which in a few left the potential's cell as it was.", "A label such as F1 counts that element's sites, in the structure's order.", "The formation energy is relative to hcp Cd, diamond Si and F₂ molecules.", "Our list of phases has no other structure of this formula, so none was compared.", "The gap of a halide in r²SCAN is typically 25 to 35% too narrow, by our tests."], "structure": {"cell": {"a": 9.093, "b": 6.888, "c": 4.424, "beta": 98.04}, "sites": [["Cd", "4i", 0.3513, 0, 0.1964], ["Si", "2a", 0, 0, 0], ["F", "4i", 0.1207, 0, 0.3235], ["F", "4i", 0.4008, 0, 0.7118], ["F", "8j", 0.1074, 0.1726, 0.8635]], "relaxed_in": "r²SCAN", "before_relaxation": {"source": "a calculated one from the Alexandria database", "space_group": "C2/m", "cell": {"a": 9.393, "b": 6.941, "c": 4.541, "beta": 91.07}, "sites": [["Cd", "4i", 0.3606, 0, 0.2335], ["Si", "2a", 0, 0, 0], ["F", "4i", 0.1261, 0, 0.2799], ["F", "4i", 0.3985, 0, 0.7322], ["F", "8j", 0.0972, 0.1736, 0.8244]]}}, "values": {"formation_energy_eV_per_atom": -2.879, "energy_above_hull_meV_per_atom": 48, "cohesive_energy_eV_per_atom": 4.14, "band_gap_eV": 4.75, "gap_is_direct": false, "least_direct_gap_eV": 5.34, "density_g_per_cm3": 4.9, "volume_Å3_per_atom": 12.47, "magnetic_order": "none", "dimensions_of_bonding": 3, "is_polar": false, "nearest_neighbours_Å": {"Si–F": 1.68, "Cd–F": 2.23}, "neighbours": {"Cd": "8 F (6 at 2.23 to 2.31 and 2 at 2.75 Å)", "Si": "6 F (2 at 1.68 and 4 at 1.70 Å) [SiF₆ octahedron]", "F1": "1 Si at 1.68 Å and 1 Cd at 2.25 Å (Si–F–Cd 108°)", "F2": "3 Cd (1 at 2.23, 1 at 2.25 and 1 at 2.26 Å)", "F3": "1 Si at 1.70 Å and 2 Cd at 2.31 and 2.75 Å"}, "shortest_distances_of_other_pairs_Å": {"Cd–Si": 3.19, "Cd–Cd": 3.41}, "lowest_mixture_of_other_formulas": [{"formula": "CdSiF6", "space_group": "R-3", "share_of_atoms": 0.727, "formation_energy_eV_per_atom": -3.088, "structure_is_by_analogy": true}, {"formula": "CdF2", "space_group": "Fm-3m", "share_of_atoms": 0.273, "formation_energy_eV_per_atom": -2.495, "structure_is_from": "the Materials Project"}], "energy_above_that_mixture_meV_per_atom": 48}, "notes_on_the_results": {"notes": ["DFT reaches this structure both by itself and after a learned potential has taken the relaxation's first steps. No distortion of lower symmetry was looked for, except any that an order of spins or orbitals brings, so the crystal may be unstable against one.", "Through its 8 F, Cd shares a face with 1 Si, edges with 4 Cd, and corners with 2 Cd and 2 Si. Through its 6 F, Si shares faces with 2 Cd, and corners with 4 Cd.", "No moments survive from a start with parallel spins.", "The band gap is indirect, from a point near k = (0.5, 0.4, −0.38) to Γ. The least direct gap lies at Γ. Here k is in the reciprocal axes of the conventional cell."]}, "run_times": {"relaxation_and_ground_state": ["The learned potential PET-MAD, first guess at the structure, which DFT may not use (11 atoms): 17 s on 4 vCPUs (AMD EPYC).", "r²SCAN single point, 3 runs (11 atoms): from 13 s (64 k-points, spin-polarised) to 26 s (72 k-points, spin-polarised) on 4 vCPUs (Intel Xeon), summing to 57 s.", "r²SCAN relaxation, 3 runs (11 atoms): from 12 s (48 k-points, 2 steps) to 24 s (64 k-points, 7 steps) on 4 vCPUs (Intel Xeon), summing to 50 s.", "r²SCAN single point with band energies, 2 runs (11 atoms, 64 k-points): 10 s (bands at 39 k-points) and 30 s (bands at 135 k-points) on 4 vCPUs (Intel Xeon).", "Together these used 11 vCPU-minutes."]}}